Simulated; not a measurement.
{"formula": "SrMgB2O5", "space_group": "P2_1/c", "property": "point defect", "of": {"defect": "Sr on Mg's site"}, "method": {"name": "HSE06 supercell at one k-point, with the atoms held where r²SCAN left them after a search in PBEsol, and corrected for its size", "program": "VASP 6.6.1, with our DFT code for the band gap and the permittivities, and pydefect 0.10.1 for the correction"}, "notes": ["Charges from +2 to −2 were calculated, in a supercell of 144 atoms whose images lie 12.4 Å apart. There, at one mean-value k-point, away from Γ, VASP relaxed 16 defect structures with PBEsol, and then, with r²SCAN, the best at each charge that the defect held. A relaxation stops, often at its first step in the second functional, once it is predicted to gain under 4 meV more in the first or 8 meV in the second, and that gain is counted. One that runs out of steps may have up to 50 meV left. The size correction (after Kumagai and Oba) uses a static permittivity of 6.9 to 9.0 by axis.", "An electron that might trap itself beside it wasn't sought.", "The remaining notes are on the crystal's structure and ground state.", "The gap in r²SCAN is typically 20 to 30% too narrow, by our tests."], "caution": "Some of these results are doubtful; see the notes after them.", "values": {"stable_charges": null, "transition_levels": null}, "structure": {"cell": {"a": 6.466, "b": 5.333, "c": 12.036, "beta": 102.59}, "sites": [["Sr", "4e", 0.1852, 0.1097, 0.1905], ["Mg", "4e", 0.347, 0.5857, 0.3945], ["B", "4e", 0.183, 0.0904, 0.4325], ["B", "4e", 0.3558, 0.6334, 0.1172], ["O", "4e", 0.1281, 0.1817, 0.8845], ["O", "4e", 0.1514, 0.6226, 0.8699], ["O", "4e", 0.2849, 0.082, 0.5493], ["O", "4e", 0.3774, 0.6036, 0.2303], ["O", "4e", 0.3978, 0.6493, 0.5666]], "relaxed_in": "r²SCAN", "starting_structure": "a calculated one from the Materials Project"}, "ground_state": {"method": "r²SCAN", "program": "our DFT code", "energy_above_hull_meV_per_atom": 0, "magnetic_order": "none"}, "notes_on_the_results": {"notes": ["VASP then ran HSE06 on four of the defect's structures and on the perfect cell, with the atoms held. Those are the states that were stable in r²SCAN or might become so, and the hybrid hasn't tested any other charge. The valence-band top is the perfect cell's highest level, moved by r²SCAN's step from its k-point to the true top, and the gap of 6.6 eV is HSE06's by our DFT code.", "Its levels in HSE06 aren't settled, since the study in r²SCAN, with self-interaction taken out, traps a hole on it, and the hybrid binds it less than that study does, and by under 0.6 eV if at all, on a structure from that study.", "Counting from the valence-band top, the study from r²SCAN's energies, in the same gap, has (+1/0) at 1.25 eV; (0/−2) at 6.08 eV. That study's energy at a charge of +1 isn't plain r²SCAN's, whose self-interaction tends to spread a carrier. The trapped hole's energy is taken from its orbital, as calculated in the same structure without that carrier. Not all of that study's levels are settled.", "These further numbers aren't settled. By HSE06's own states, at +1, 0, −1 and −2, (+1/0) lies 0.44 eV above the valence-band top, and (0/−2) lies 0.52 eV below the conduction-band bottom."], "on_the_method": {"known_error": "This sort of defect wasn't checked systematically, but donors' levels deeper than 0.1 eV were 0.3 eV from measured ones on average, and anion vacancies' 0.5 eV."}}, "run_times": {"this_property": ["Our DFT code, r²SCAN single point (36 atoms, 24 k-points): 11 s on 4 vCPUs (AMD EPYC).", "Our DFT code, HSE06 single point with band energies (36 atoms, 12 k-points, bands at 2 k-points): 89 s on 16 vCPUs (AMD EPYC).", "Our DFT code, r²SCAN single point with band energies (36 atoms, 60 k-points, bands at 4 k-points): 10 s on 16 vCPUs (AMD EPYC).", "Our DFT code, r²SCAN DFPT Γ-point phonons, permittivity and Born charges with their ground state (36 atoms, 24 k-points, further k-points of its own for the field's response): 1.8 min on 16 vCPUs (AMD EPYC).", "pydefect, finite-size charge corrections, 25 runs: 2 to 7 s each on 4 vCPUs, summing to 71 s.", "Its runs, timed or not, include those on the perfect crystal, and the semilocal search for the defect's structures."]}}